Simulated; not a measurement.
{"formula": "Pd2Si", "space_group": "P-62m", "property": "dilute substitutional solute", "of": {"solute": "Nb"}, "method": {"name": "r²SCAN supercell, relaxed in a fixed cell and corrected for its strain", "program": "dft", "known_error": "In pure non-magnetic metals, plain r²SCAN missed 22 measured heats of solution by 0.13 eV on average and up to 0.5, 32 changes of volume by 0.6 Å³ and up to 3.8, with transition metals' the worst, and 18 bindings with a vacancy by 0.07 eV and up to 0.2, and all three heats at saturation were 0.3 to 0.7 eV too high; no compound was checked."}, "notes": ["One atom of Nb took the place of one of Pd or Si in a supercell of 54 atoms that repeats every 9.5 Å, and the atoms were relaxed in the fixed cell. Each of four unlike sites was calculated.", "An element's sites are numbered in the order in which the structure lists them."], "values": {"replaces": "Pd", "site": ["Pd", "3f", 0.3937, 0, 0], "heat_of_solution_from_its_element_eV": -0.21, "chemical_potential_of_the_replaced_atom_for_that_heat_from_its_element_eV": -1.02, "heat_of_solution_at_saturation_eV": 0.91, "change_of_volume_Å3_per_solute_atom": 4.4}, "structure": {"cell": {"a": 6.463, "c": 3.51}, "sites": [["Pd", "3f", 0.3937, 0, 0], ["Pd", "3g", 0.7355, 0, 0.5], ["Si", "1a", 0, 0, 0], ["Si", "2d", "1/3", "2/3", 0.5]], "relaxed_in": "r²SCAN", "starting_structure": "a measured one from the Crystallography Open Database"}, "ground_state": {"method": "r²SCAN", "program": "dft", "energy_above_hull_meV_per_atom": 0, "magnetic_order": "none"}, "notes_on_the_results": {"notes": ["Its heat of solution on Pd1 is −0.21 eV, counted from bcc Nb (space group Im-3m), so dissolving it gives off heat. That is for the growth of the host that favours the solute most, with a chemical potential, counted from the element at 0 K, of −1.02 eV for Pd, in equilibrium with elemental Si. The heat would be 0.52 eV on Si2, 1.12 eV on Pd2 and 2.04 eV on Si1, in the growth that favours each. So those differences needn't be site preferences. The Nb prefers the site of Pd1 to that of Si2 by 2.01 eV where the host is grown poorest in Pd, and the site of Pd1 to that of Si2 by 0.08 eV where it is poorest in Si. At saturation the heat on Pd1 is 0.91 eV, with chemical potentials, counted from the elements at 0 K, of −0.51 eV for Nb and −0.41 eV for Pd, in equilibrium with solid NbPdSi from the Materials Project. The higher the heat at saturation, the less dissolves.", "With the Nb on Pd1, relaxing moves the nearest atoms: 5 Si by 0.09 Å outwards on average; 6 Pd by between 0.03 Å inwards and 0.13 Å outwards. The Nb ends 0.16 Å off the site, and as nearest neighbours has 5 Si at 2.68 to 2.82 Å and 8 Pd at 2.81 to 3.15 Å. By the cell's stress and the host's bulk modulus, each atom of Nb would swell the crystal by 4.4 Å³, or 31% of a mean atom's volume. The Nb has next to no moment.", "On Si2 the Nb would change the volume by +9.2 Å³, ends 0.59 Å off the site, and has 9 Pd at 2.62 to 2.82 Å and 1 Si at 2.80 Å. On Pd2 it would change the volume by +7.5 Å³, and has 4 Si at 2.52 to 2.57 Å and 6 Pd at 2.83 to 2.96 Å. On Si1 it would change the volume by +11.2 Å³, and has 9 Pd at 2.54 to 2.57 Å.", "No site between the atoms was calculated. Each cell was relaxed again after the Nb had been pushed 0.3 Å off its place, so that no symmetry could hold it. That gained no more than 0.02 eV. A lower form may still have been missed. Zero-point motion and the entropy of vibrations are left out."]}, "run_times": {"this_property": ["Choice of a supercell: 2 s on 16 vCPUs (AMD EPYC).", "r²SCAN single point, 3 runs (9 atoms, 1,458 k-points): 24 to 33 s each on 4 vCPUs, summing to 87 s.", "r²SCAN single point, 8 runs (54 atoms): from 45 s (3×3×3 k-mesh, spin-polarised) to 4.7 min (243 k-points) on 16 vCPUs (AMD EPYC), summing to 18 min.", "r²SCAN relaxation in a fixed cell, 12 runs (54 atoms, 3×3×3 k-mesh): from 49 s (5 steps) to 2.3 min (6 steps) on 16 vCPUs (AMD EPYC), summing to 16 min.", "Together these used 9.3 vCPU-hours.", "Its runs, timed or not, include those on the perfect crystal, but not any shared ones behind its elements' energies and its competing phases."]}}